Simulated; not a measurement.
{"formula": "NiAuS2", "space_group": "R-3m", "property": "optical response and colour of a metal", "method": {"name": "r²SCAN", "program": "dft", "known_error": "In our tests on 21 metals, its reflectance near 633 nm missed the measured one by 4 percentage points in the median, but by 19 to 28 in copper, TiN and AuAl₂, and in an earlier test by 38 in VN."}, "notes": ["The spectrum is that of independent particles, without local fields or spin–orbit coupling. The free electrons' damping isn't calculated, but taken as 0.1 eV. The transitions between bands are smeared by 0.1 eV, and their lifetimes, which would smooth peaks and dips, are left out.", "A reflectance is a flat surface's at normal incidence, and the colour is that of its mirror reflection in daylight. They and ε are means over polarisations. The film is free-standing and has that mean ε, and the sunlight is AM1.5G. The sphere is far smaller than the wavelength, and a value for a range is a mean over photon energy. The dip is the lowest clear local minimum from 390 to 750 nm, and its place is only rough.", "r²SCAN puts the filled d bands of Au too high, so any transitions from them begin too low, in a true metal by some tenths of an eV. These are the figures of the magnetic order that is given, and can change much with that order. The plasma energy and colour can be far off if the moments are false.", "The lowest plasmon is taken as the first energy at which ε₁ rises through zero with an ε₂ under 2, or under 5 if that zero is sharp. The strongest peak of energy loss can lie far higher. Over 8 eV ε₁ often grazes zero, so the plasmon can be many eV wide, and another zero could have counted. Its energy hasn't been tested against measurement.", "The remaining notes are on the crystal's structure and ground state.", "Without a U, r²SCAN can turn an insulating sulfide or selenide with moments into a metal, as r²SCAN did GaV₄S₈ in our tests, though most such metals had no gap in HSE06 either.", "r²SCAN can give a metal moments that are too large, or that the real one lacks, and can choose the wrong order."], "caution": "The crystal's structure or ground state is in some doubt; see the notes after the results.", "values": {"unscreened_plasma_energy_of_free_electrons_eV": 2.43, "least_unscreened_plasma_energy_over_polarisations_eV": 1.05, "polarisation_of_plasmon_and_onset": "across c", "lowest_plasmon_eV": 19.49, "interband_onset_eV": null, "reflectance_percent": {"450 nm": 37, "550 nm": 38, "633 nm": 35, "650 nm": 34}, "permittivity_at_633_nm": {"ε1": 8.1, "ε2": 9.3}, "dip_in_reflectance": {"wavelength_nm": 410, "reflectance_percent": 33}, "interband_ε2": {"0.5 eV": 11, "0.75 eV": 5.4, "1 eV": 12, "1.25 eV": 27, "1.5 eV": 11, "2 eV": 9.8, "3 eV": 8.0, "5 eV": 10}, "colour_CIELAB": {"L*": 68, "a*": -2, "b*": 2, "C*": 3}, "sunlight_absorbed_by_an_opaque_piece_percent": 59, "daylight_through_a_10_nm_film_percent": 38, "width_of_hyperbolic_range_eV": 0.36, "absorption_of_a_small_sphere_in_water_um2_per_um3": {"400 to 700 nm": 14, "700 to 1350 nm": 7.6}, "mean_interband_ε2_from_800_to_2500_nm": 14}, "structure": {"cell": {"a": 3.41, "c": 20.977}, "sites": [["Ni", "3a", 0, 0, 0], ["Au", "3b", 0, 0, 0.5], ["S", "6c", 0, 0, 0.3904]], "relaxed_in": "r²SCAN", "starting_structure": "a calculated one from the Alexandria database"}, "ground_state": {"method": "r²SCAN", "program": "dft", "energy_above_hull_meV_per_atom": 0, "magnetic_order": "antiferromagnetic"}, "notes_on_the_results": {"notes": ["The free electrons' plasma energy is 2.43 eV (2.9 across c and 1.0 along c). The plasmon is given for light polarised across c, where the crystal conducts best. That polarisation's ε₁ first rises through zero at 0.80 eV, but with an ε₂ of 8.5 that is too damped to count as a plasmon. The lowest zero that is sharp, or has little loss, is the plasmon at 19.49 eV. By axis, the lowest plasmons are: none under 8 eV (a zero at 0.80 eV is too damped) across c and 6.67 eV (a zero at 0.18 eV is too damped) along c.", "Up to 8 eV, the mean ε₂ of the transitions between bands has local peaks of 27 at 1.2 eV, 11 at 2.2 eV, 12 at 3.6 eV and 9.9 at 5.0 eV. For light polarised across c, the ε₂ of the transitions between bands is already over 1 at 0.3 eV, the lowest energy that is looked at, so no onset is given. A clear window, in which it stays under 1 just above the plasmon, is looked for only where the plasmon lies under 5 eV.", "Between 0.5 and 5 eV, a small sphere of it in water absorbs with its most prominent peak at 4.44 eV, where its cross-section for each volume is 52 μm² per μm³ and ε is −0.16 + 5.6i for the polarisation that absorbs most. The sphere's plasmon needs ε₁ near −3.5 and a small ε₂.", "From 0.3 eV, the lowest energy that is looked at, to 0.66 eV the crystal is hyperbolic: ε₁ is negative for one polarisation and positive for another, and in both larger in size than ε₂. The loss matters least at 0.56 eV, where ε is −22 + 16i across c and 25 + 1.1i along c. Its upper end is set by the negative ε₁, and just beyond it ε is −9.6 + 10i across c.", "The remaining notes are on the crystal's structure and ground state.", "The Ni ions lie on a symmetry axis and, by a rough count from the net moment, may have their d level partly filled, and no run started from a Jahn–Teller distortion that alternates from ion to ion. So r²SCAN could have missed a gap that needs such a distortion, or an order of the orbitals or charges."]}, "run_times": {"this_property": ["r²SCAN single point with independent-particle optics (8 atoms, 1,600 k-points, 102 bands, k·p interpolation between the k-points, spin-polarised): 67 s on 16 vCPUs (AMD EPYC)."]}}